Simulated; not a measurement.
{"material": "amorphous La₂Hf₂O₇", "defect": "C in place of O", "method": "These results are calculated by density functional theory, in the hybrid HSE06 unless a key names another functional. The film is modelled by 6 periodic cells, with no surface, which were chosen from 8 for a low energy and a wide gap. First the learned potential PET-MAD-S 1.6 quenched them from the melt at about 80 K/ps, with springs to keep hot anions from pairing. r²SCAN then aged each by keeping whichever of over 100 local disturbances lowered it, and r²SCAN+rVV10 relaxed it to zero stress. Plain r²SCAN then relaxed its atoms once more. Each site is a random O atom of a cell. The film only relaxes about the defect, and isn't melted or annealed with it, so an impurity that was there during growth may be bonded otherwise. Our plane-wave PAW DFT code relaxed each charge at fixed volume and spin, first in r²SCAN (500 eV) from distorted starts and from the neighbouring charges' structures, and then in HSE06 (450 eV) from the best of those, at Γ. Spin–orbit coupling and zero-point motion are left out. Charged cells have Kumagai and Oba's correction, and vertical levels that of Gake et al., both in our own code, with the film's dielectric constants from perturbation theory in r²SCAN, at Γ in one to three of its cells.", "known_error": "In our tests, mostly on vacancies, H and main-group guests in oxides and nitrides, a site's thermodynamic level in HSE06 moved by 0.05 eV in VASP at the same structures (root mean square), by 0.2 in a cell four times as large, and by 0.2 with 60% more starts, which moved a mean of six sites by 0.1. Most hardly moved, and a few by 1 eV or more. Those starts moved HSE06's vertical levels by 0.4 eV, and formation energies in both HSE06 and r²SCAN by 0.2, apart from two sites in Si₃N₄. Where we compared them, HSE06's gaps of such cells lay from about 1.5 eV under measured ones (SiO₂ and AlN) to about 1 over (Nb₂O₅), so whether a level near an edge is in a real film's gap isn't settled.", "check_against_measurements": "In HSE06, eleven vertical levels in amorphous oxides were 0.9 eV from measured absorption, photoemission and detrapping energies (root mean square), which misses our bar of 0.6, though an absorption also has the attraction that these leave out. The error in a change was 1.2 eV, against 2.1 for predicting none. HSE06's thermodynamic levels in two silicate glasses failed against redox potentials in melts: under 80% of pairs were in order, and changes were worse than predicting none. A melt compensates each charge and these cells don't, and the errors follow the defect's charge, by about 1 eV for each unit.", "definitions": "A level is the Fermi level at which two relaxed charges are equal in energy, whatever barrier lies between them. A vertical level keeps the atoms of its first charge, and has no attraction between electron and hole. Each method's edges are its own highest filled and lowest empty levels of the same cell with nothing added. They can be tail states, and they and the film's own traps can lie on the miscoordinated atoms that a fast quench leaves. U is the level at which a charge gains an electron less that at which it loses one. It is given only at sites where every carrier is on or beside the defect, so its mean needn't be the difference of the mean levels. A carrier counts as spread if under about half of it lies in a sphere of 15 atoms' volume. So small a cell can't hold a shallow, hydrogen-like state. A state with no unpaired electron is spin-restricted. Each method has its own state of each charge, which is the lowest that it found, except that one with a spread carrier has to be 0.7 eV lower to count, and one with a carrier trapped elsewhere 0.5 eV. Charges that weren't tried can be lower, as the film itself can trap further carriers. A bond is any contact within 0.45 Å of the covalent radii's sum that no third atom bridges at over 80°. Formation energies have the Fermi level at the method's own valence edge, and exchange atoms with graphite and O₂ molecules. They leave out what the glass itself gained, where undoing the defect shows a gain. An atom's spin or share is that in its Voronoi cell.", "charges_tried": ["+2", "+1", "0", "−1", "−2"], "site": "3 of 6", "place_angstrom": [8.78, 5.41, 7.77], "bonds_of_the_O_that_was_there_in_r2scan": "Hf at 2.12, Hf at 2.13, Hf at 2.17, La at 2.85 Å", "the_host_cells_atoms_by_number_of_bonds_in_r2scan": {"Hf": {"5": 3, "6": 16, "7": 1}, "La": {"5": 1, "6": 3, "7": 7, "8": 8, "9": 1}, "O": {"3": 20, "4": 47, "5": 3}}, "structure_before_relaxing_made_from_the_r2scan_host": {"lattice_angstrom": [[11.878, 0.213, 0.035], [0.215, 11.761, 0.107], [0.031, 0.102, 11.601]], "positions_angstrom": {"Hf1": [8.32, 0.22, 1.72], "Hf2": [8.9, 5.42, 9.93], "Hf3": [9.6, 3.2, 1.26], "Hf4": [8.86, 8.99, 3.37], "Hf5": [3.09, 10.81, 6.84], "Hf6": [11.25, 7.83, 5.2], "Hf7": [8.63, 0.11, 5.78], "Hf8": [8.34, 3.37, 7.38], "Hf9": [8.2, 1.29, 10.08], "Hf10": [3.01, 11.13, 1.53], "Hf11": [10.87, 5.51, 7.36], "Hf12": [6.69, 7.65, 9.82], "Hf13": [4.72, 1.98, 1.8], "Hf14": [6.96, 2.97, 3.93], "Hf15": [0.87, 2.73, 1.65], "Hf16": [2.46, 3.64, 7.59], "Hf17": [12.36, 8.85, 8.2], "Hf18": [5.81, 8.55, 2.03], "Hf19": [3.46, 4.99, 1.31], "Hf20": [4.3, 4.86, 4.51], "La21": [11.92, 11.23, 11.11], "La22": [5.7, 1.19, 7.35], "La23": [5.98, 11.13, 4.28], "La24": [7.05, 5.65, 1.49], "La25": [11.6, 6.52, 1.8], "La26": [3.09, 8.28, 11.35], "La27": [5.18, 4.05, 9.68], "La28": [0.02, 12.08, 7.2], "La29": [9.1, 9.24, 11.42], "La30": [11.3, 2.83, 9.51], "La31": [7.27, 6.34, 5.54], "La32": [2.79, 1.07, 9.82], "La33": [2.66, 8.25, 4.17], "La34": [1.42, 5.57, 10.1], "La35": [-1.32, 3.19, 4.52], "La36": [8.71, 8.99, 7.62], "La37": [4.11, 7.35, 7.68], "La38": [5.72, 10.82, 10.55], "La39": [2.62, 1.7, 4.64], "La40": [11.44, -0.19, 3.33], "O41": [7.03, 1.4, 5.2], "O42": [1.76, 3.27, 9.64], "O43": [10.84, 7.6, 7.4], "O44": [2.39, 10.52, -0.37], "O45": [8.33, 1.93, 0.34], "O46": [7.36, 10.03, 2.22], "O47": [9.73, 1.57, 2.54], "O48": [10.02, 0.65, 9.77], "O49": [0.94, 5.0, 7.61], "O50": [10.21, 10.87, 1.39], "O51": [0.65, 0.71, 9.46], "O52": [1.02, 7.27, 0.22], "O53": [3.57, 5.73, 11.05], "O54": [6.6, 7.38, 7.77], "O55": [8.24, 3.83, 5.38], "O56": [6.61, 1.35, 2.47], "O57": [8.28, 1.33, 7.6], "O58": [9.63, 7.95, 1.83], "O59": [4.84, 8.41, 9.79], "O60": [9.13, 5.0, 0.32], "O61": [3.68, 9.11, 6.22], "O62": [1.93, 9.9, 2.62], "O63": [4.82, 9.22, 3.61], "O64": [3.64, 5.18, 8.39], "O65": [3.09, 3.83, 5.69], "O66": [1.45, 10.37, 8.0], "O67": [6.83, 5.65, 10.36], "O68": [10.8, 9.4, 4.0], "O69": [7.43, 9.58, 9.54], "O70": [8.7, 3.3, 9.53], "O71": [5.19, 3.88, 1.0], "O72": [4.59, 9.8, 0.91], "O73": [10.36, 1.11, 5.24], "O74": [10.9, 5.29, 9.55], "O75": [10.77, 5.75, 5.37], "O76": [11.31, 2.68, 0.22], "O77": [8.23, 3.85, 2.61], "O78": [10.13, 10.65, 6.89], "O79": [1.21, 0.68, 1.27], "O80": [7.32, 10.61, 6.35], "O81": [3.87, 0.41, 2.86], "O82": [4.89, 2.86, 3.86], "O83": [4.78, 6.4, 5.62], "O84": [0.61, 7.05, 3.71], "O85": [8.97, 8.03, 5.23], "O86": [11.13, 9.45, 9.7], "O87": [3.12, 5.68, 3.22], "O88": [3.99, 2.48, 8.36], "O89": [1.44, 4.62, 0.89], "O90": [6.41, 3.6, 7.66], "O91": [7.94, 11.42, 11.49], "O92": [1.64, 11.42, 5.45], "O93": [8.81, 7.41, 9.81], "O94": [6.26, 4.95, 3.9], "O95": [1.96, 7.69, 9.03], "O96": [2.93, 2.95, 2.04], "O97": [4.73, 6.87, 1.54], "O98": [4.23, 11.32, 8.5], "O99": [11.12, 4.16, 2.37], "O100": [0.59, 2.06, 3.55], "O101": [10.52, 3.43, 7.15], "O102": [0.98, 8.34, 6.09], "O103": [6.22, 1.19, 9.64], "O104": [4.39, 12.73, 11.95], "O105": [6.98, 8.09, 11.87], "O106": [1.58, 1.91, 6.97], "O107": [7.24, 7.52, 3.21], "O108": [8.74, 11.14, 3.92], "O109": [4.19, 0.26, 5.72], "C110": [8.78, 5.41, 7.77]}}, "gap_in_hse06_ev": 5.34, "gap_in_r2scan_ev": 4.25, "levels": [{"charges": "+2/+1", "above_valence_edge_in_hse06_ev": 2.49, "below_conduction_edge_in_hse06_ev": 2.86, "above_valence_edge_in_r2scan_ev": 1.64}, {"charges": "+1/0", "above_valence_edge_in_hse06_ev": 2.98, "below_conduction_edge_in_hse06_ev": 2.36, "above_valence_edge_in_r2scan_ev": 2.22}, {"charges": "0/−1", "above_valence_edge_in_hse06_ev": 3.36, "below_conduction_edge_in_hse06_ev": 1.98, "above_valence_edge_in_r2scan_ev": 2.41}, {"charges": "−1/−2", "above_valence_edge_in_hse06_ev": 3.01, "below_conduction_edge_in_hse06_ev": 2.33, "above_valence_edge_in_r2scan_ev": 2.3}, {"charges": "0/−2", "above_valence_edge_in_hse06_ev": 3.18, "below_conduction_edge_in_hse06_ev": 2.16, "above_valence_edge_in_r2scan_ev": 2.35}], "vertical_levels": [{"from_charge": "+1", "to_charge": "+2", "above_valence_edge_in_hse06_ev": 1.45, "below_conduction_edge_in_hse06_ev": 3.89}, {"from_charge": "+1", "to_charge": "0", "above_valence_edge_in_hse06_ev": 4.04, "below_conduction_edge_in_hse06_ev": 1.31}, {"from_charge": "0", "to_charge": "+1", "above_valence_edge_in_hse06_ev": 1.87, "below_conduction_edge_in_hse06_ev": 3.48}, {"from_charge": "−1", "to_charge": "0", "above_valence_edge_in_hse06_ev": 1.45, "below_conduction_edge_in_hse06_ev": 3.89}, {"from_charge": "−1", "to_charge": "−2", "above_valence_edge_in_hse06_ev": 4.12, "below_conduction_edge_in_hse06_ev": 1.22}, {"from_charge": "−2", "to_charge": "−1", "above_valence_edge_in_hse06_ev": 1.94, "below_conduction_edge_in_hse06_ev": 3.4}], "u_by_charge_in_hse06_ev": {"+1": 0.49, "0": 0.38, "−1": -0.35}, "states_in_hse06": [{"charge": "+2", "unpaired_electrons": 0, "carriers": "on or beside the defect", "lowest_of_the_charges_tried_at_fermi_levels": "below 2.49 eV", "formation_energy_in_r2scan_ev": 4.4, "correction_included_in_hse06_ev": 0.31, "bonds_of_the_added_C": "O at 1.43, O at 1.45, Hf at 2.29 Å", "new_bonds_between_anions": ["O54–C110 at 1.45 Å", "O90–C110 at 1.43 Å"], "other_minima": [{"uncorrected_energy_over_this_in_hse06_ev": 0.18, "unpaired_electrons": 0}], "unpaired_electrons_tried_in_either_method": [0, 2], "starts": {"HSE06": 2, "r²SCAN": 13}, "largest_force_ev_per_angstrom": 0.046, "relaxed_positions_of_atoms_that_moved_over_0.15_angstrom": {"Hf12": [6.81, 7.5, 9.9], "La22": [5.69, 0.92, 7.35], "La27": [5.07, 4.16, 9.93], "La31": [7.35, 6.32, 5.3], "La38": [5.85, 10.72, 10.57], "O52": [1.17, 7.2, 0.25], "O54": [7.04, 6.97, 7.72], "O55": [8.08, 3.86, 5.46], "O57": [8.14, 1.49, 7.6], "O59": [4.93, 8.15, 9.63], "O67": [6.79, 5.61, 10.77], "O73": [10.31, 1.24, 5.32], "O77": [8.33, 3.82, 2.74], "O83": [4.92, 6.3, 5.66], "O88": [4.21, 2.54, 8.32], "O90": [6.73, 4.66, 7.98], "O93": [8.92, 7.4, 9.98], "O101": [10.36, 3.59, 7.21], "O105": [6.95, 8.23, 11.8], "C110": [7.65, 5.74, 8.18]}}, {"charge": "+1", "unpaired_electrons": 1, "carriers": "on or beside the defect", "lowest_of_the_charges_tried_at_fermi_levels": "above 2.49 eV and below 2.98 eV", "formation_energy_in_r2scan_ev": 6.03, "correction_included_in_hse06_ev": 0.08, "bonds_of_the_added_C": "O at 1.38, Hf at 2.32, Hf at 2.49, Hf at 2.50, La at 2.64 Å", "new_bonds_between_anions": ["O54–C110 at 1.38 Å"], "atoms_with_most_spin": [{"atom": "C110", "spin": 0.61}, {"atom": "O54", "spin": 0.15, "from_the_added_atom_angstrom": 1.4, "bonds": "C at 1.38, Hf at 2.33, La at 2.56, La at 2.65 Å"}], "unpaired_electrons_tried_in_either_method": [1, 3], "starts": {"HSE06": 1, "r²SCAN": 13}, "largest_force_ev_per_angstrom": 0.011, "relaxed_positions_of_atoms_that_moved_over_0.15_angstrom": {"Hf2": [8.92, 5.37, 10.13], "Hf5": [3.23, 10.71, 6.92], "Hf8": [8.23, 3.51, 7.4], "Hf11": [10.79, 5.66, 7.46], "Hf16": [2.26, 3.63, 7.52], "La31": [7.42, 6.26, 5.31], "La33": [2.6, 8.37, 4.1], "La35": [-0.98, 3.17, 4.79], "La37": [3.84, 7.18, 7.57], "O49": [0.86, 5.16, 7.62], "O51": [0.68, 0.72, 9.3], "O52": [1.22, 7.19, 0.34], "O54": [7.38, 6.81, 7.81], "O59": [4.87, 8.05, 9.49], "O60": [9.19, 5.03, 0.48], "O62": [1.86, 10.09, 2.67], "O64": [3.49, 5.09, 8.39], "O69": [7.37, 9.48, 9.41], "O77": [8.1, 3.79, 2.52], "O79": [1.36, 0.78, 0.95], "O83": [4.97, 6.25, 5.75], "O88": [3.76, 2.39, 8.22], "O92": [1.8, 11.46, 5.66], "O93": [8.86, 7.36, 10.03], "O99": [11.15, 4.1, 2.5], "O100": [0.64, 1.87, 3.46], "O101": [10.31, 3.68, 7.28], "O106": [0.97, 2.34, 6.58], "C110": [8.31, 5.8, 7.75]}}, {"charge": "0", "unpaired_electrons": 0, "carriers": "on or beside the defect", "lowest_of_the_charges_tried_at_fermi_levels": "above 2.98 eV and below 3.18 eV", "formation_energy_in_r2scan_ev": 8.25, "bonds_of_the_added_C": "O at 1.50, Hf at 2.27, Hf at 2.36, Hf at 2.40, La at 2.60 Å", "new_bonds_between_anions": ["O54–C110 at 1.50 Å"], "other_minima": [{"uncorrected_energy_over_this_in_hse06_ev": 0.89, "unpaired_electrons": 2}], "unpaired_electrons_tried_in_either_method": [0, 2], "starts": {"HSE06": 2, "r²SCAN": 21}, "largest_force_ev_per_angstrom": 0.026, "relaxed_positions_of_atoms_that_moved_over_0.15_angstrom": {"Hf5": [3.22, 10.72, 6.92], "Hf8": [8.19, 3.55, 7.42], "Hf11": [10.7, 5.68, 7.46], "Hf16": [2.23, 3.66, 7.52], "La31": [7.42, 6.26, 5.38], "La35": [-1.01, 3.16, 4.81], "La37": [3.94, 7.19, 7.62], "La40": [11.28, -0.17, 3.31], "O43": [10.85, 7.75, 7.39], "O49": [0.83, 5.15, 7.66], "O51": [0.68, 0.74, 9.31], "O52": [1.18, 7.2, 0.33], "O54": [7.26, 6.82, 7.88], "O59": [4.87, 8.16, 9.55], "O62": [1.88, 10.05, 2.69], "O64": [3.5, 5.1, 8.38], "O69": [7.39, 9.5, 9.41], "O77": [8.09, 3.78, 2.52], "O79": [1.32, 0.76, 1.0], "O83": [4.94, 6.27, 5.73], "O88": [3.73, 2.39, 8.21], "O90": [6.22, 3.58, 7.69], "O92": [1.79, 11.48, 5.67], "O93": [8.85, 7.39, 10.05], "O100": [0.62, 1.88, 3.49], "O101": [10.28, 3.68, 7.28], "O106": [0.95, 2.35, 6.6], "C110": [8.36, 5.8, 7.76]}}, {"charge": "−1", "unpaired_electrons": 1, "carriers": "on or beside the defect", "formation_energy_in_r2scan_ev": 10.66, "correction_included_in_hse06_ev": 0.07, "bonds_of_the_added_C": "Hf at 2.19, Hf at 2.22, Hf at 2.28, La at 2.65 Å", "atoms_with_most_spin": [{"atom": "C110", "spin": 0.71}], "unpaired_electrons_tried_in_either_method": [1], "starts": {"HSE06": 1, "r²SCAN": 13}, "largest_force_ev_per_angstrom": 0.011, "relaxed_positions_of_atoms_that_moved_over_0.15_angstrom": {"La35": [-1.22, 3.17, 4.63], "O55": [8.31, 3.68, 5.32], "O77": [8.09, 3.81, 2.52], "O92": [1.71, 11.47, 5.58], "O106": [1.28, 2.14, 6.83], "C110": [8.62, 5.6, 7.66]}}, {"charge": "−2", "unpaired_electrons": 0, "lowest_of_the_charges_tried_at_fermi_levels": "above 3.18 eV", "formation_energy_in_r2scan_ev": 12.95, "correction_included_in_hse06_ev": 0.28, "bonds_of_the_added_C": "Hf at 2.11, Hf at 2.15, Hf at 2.15, La at 2.59 Å", "unpaired_electrons_tried_in_either_method": [0], "starts": {"HSE06": 1, "r²SCAN": 8}, "largest_force_ev_per_angstrom": 0.011, "relaxed_positions_of_atoms_that_moved_over_0.15_angstrom": {"O54": [6.45, 7.46, 7.77], "O55": [8.33, 3.62, 5.3], "O77": [8.06, 3.83, 2.51], "O80": [7.38, 10.49, 6.25], "O83": [4.61, 6.48, 5.58], "O94": [6.27, 4.9, 4.1], "C110": [8.68, 5.55, 7.66]}}]}